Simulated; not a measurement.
{"formula": "Ca5Au2N4", "space_group": "P4/ncc", "property": "electric field gradients and quadrupole couplings", "method": {"name": "r²SCAN", "program": "dft", "known_error": "These runs use's own PAW data, which differ from the ground state's."}, "notes": ["The gradients are for atoms at rest. Vzz is the tensor's principal value of largest size. A coupling is the size of eQVzz/h, for the isotope's tabulated quadrupole moment Q (Stone, IAEA, INDC(NDS)-0833, 2021). A site's number counts its element's sites in the structure's order.", "Spin–orbit coupling is left out, which can move the gradients at and beside Au. In our tests it moved some heavy elements' by next to nothing, and Bi's in Bi₂Se₃ by over half."], "structure": {"origin_choice": 2, "cell": {"a": 7.946, "c": 13.075}, "sites": [["Ca", "4c", 0.25, 0.25, 0.1325], ["Ca", "16g", 0.0767, 0.6338, 0.0855], ["Au", "8f", 0.092, 0.908, 0.25], ["N", "16g", 0.0505, 0.6382, 0.9045]], "relaxed_in": "r²SCAN", "starting_structure": "a calculated one from the Materials Project"}, "values": {"sites": {"Ca1": {"Vzz_1e21_V_per_m2": 7.5, "asymmetry": 0.0, "isotope": "43Ca", "quadrupole_coupling_size_MHz": 7.4, "highest_NQR_line_MHz": 1.59}, "Ca2": {"Vzz_1e21_V_per_m2": -4.85, "asymmetry": 0.37, "isotope": "43Ca", "quadrupole_coupling_size_MHz": 4.79, "highest_NQR_line_MHz": 1.01}, "Au": {"Vzz_1e21_V_per_m2": -68.7, "asymmetry": 0.05, "Vzz_axis": "towards a neighbouring N", "isotope": "197Au", "quadrupole_coupling_size_MHz": 908, "highest_NQR_line_MHz": 454}, "N": {"Vzz_1e21_V_per_m2": 4.97, "asymmetry": 0.67, "isotope": "14N", "quadrupole_coupling_size_MHz": 2.46, "highest_NQR_line_MHz": 2.26}}}, "ground_state": {"method": "r²SCAN", "program": "dft", "energy_above_hull_meV_per_atom": 20, "magnetic_order": "none"}, "notes_on_the_results": {"notes": ["Among the atoms of Au, Vzz lies along 4 different directions.", "By Löwdin's projections in the DFT code, Au's d orbitals hold 9.48 electrons, and dxy + dx²−y² − (dxz + dyz)/2 − dz² is +0.34, with z along the axis of Vzz. These counts move charge from anions to cations, so they compare only between sites with like neighbours, and to about 0.03 electron. A positive imbalance makes Vzz more positive, but uneven p orbitals, which aren't counted, often outweigh it.", "The gradient at Au is less sure than the known error says. Those of linear gold(I) were 11 to 38% too small, and those of square-planar gold(III) up to 1.9 mm/s off, most of all where the measured one is near zero.", "The remaining notes are on the crystal's structure and ground state.", "At its size, the gap in r²SCAN is typically 20 to 40% too narrow, by our tests, and can be under half the real one."]}, "run_times": {"this_property": ["r²SCAN single point with electric field gradients (44 atoms, 75 k-points): 83 s on 4 vCPUs (Intel Xeon).", "r²SCAN single point (44 atoms, 75 k-points): 29 s on 16 vCPUs (Intel Xeon).", "Together these used 13 vCPU-minutes."]}}